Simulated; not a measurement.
{"formula": "As2O5", "space_group": "P2_12_12_1", "property": "relaxed structure and ground state", "method": {"name": "r²SCAN", "program": "dft", "in_general": "The crystal is relaxed with density functional theory in a plane-wave PAW code, using r²SCAN, a meta-GGA functional, with spin. DFT starts from a learned potential's guess (PET-MAD or PET-OMat) where that lies near the starting structure, and from the starting structure too where the guess goes far. A few collinear magnetic orders are tried wherever a moment survives, and the relaxation keeps the starting symmetry unless such an order lowers it. All this is at 0 K, for perfectly ordered crystals, without zero-point energy, spin–orbit coupling, a Hubbard U or long-range dispersion forces."}, "values": {"volume_Å3_per_atom": 12.24, "density_g_per_cm3": 4.46, "formation_energy_eV_per_atom": -1.209, "cohesive_energy_eV_per_atom": 4.06, "band_gap_eV": 2.52, "least_direct_gap_eV": 2.52, "magnetic_order": "none"}, "structure": {"cell": {"a": 4.643, "b": 8.49, "c": 8.692}, "sites": [["As", "4a", 0.1156, 0.0326, 0.284], ["As", "4a", 0.1221, 0.6528, 0.902], ["O", "4a", 0.0492, 0.0049, 0.4748], ["O", "4a", 0.0965, 0.3161, 0.5408], ["O", "4a", 0.1392, 0.1088, 0.7538], ["O", "4a", 0.1755, 0.52, 0.3306], ["O", "4a", 0.2109, 0.2233, 0.2525]], "relaxed_in": "r²SCAN", "starting_structure": "a measured one from the Crystallography Open Database", "before_relaxation": {"space_group": "P2_12_12_1", "cell": {"a": 4.626, "b": 8.45, "c": 8.646}, "sites": [["As", "4a", 0.116, 0.0326, 0.2836], ["As", "4a", 0.1216, 0.6525, 0.9015], ["O", "4a", 0.05, 0.0061, 0.4743], ["O", "4a", 0.0951, 0.3166, 0.5403], ["O", "4a", 0.1329, 0.1061, 0.7547], ["O", "4a", 0.1683, 0.5155, 0.3324], ["O", "4a", 0.2112, 0.2257, 0.251]]}}, "measured": ["Measured at an unlisted temperature: a = 4.626 Å, b = 8.450 Å and c = 8.646 Å (Jansen, Angewandte Chemie, 1977; COD 9012846). The relaxed volume is 1.4% larger. In the measured cell, the relaxed fractional coordinates put every atom within 0.06 Å of its measured place."], "notes_on_the_results": {"notes": ["Relaxed As₂O₅: space group P2_12_12_1, 28 atoms in the primitive cell, 12.24 Å³ per atom, 4.46 g/cm³", "Neighbours: As1 has 4 O (2 at 1.68 and 2 at 1.70 Å) [AsO₄ tetrahedron, angles 100 to 119°]. As2 has 6 O at 1.79 to 1.86 Å [AsO₆ octahedron, angles 83 to 97°]. O1, O2, O3, O4 and O5 have 2 As at 1.68 to 1.86 Å (123 to 135° apart).", "Formation energy: −1.209 eV per atom, from black As (space group Cmce, not its usual form) and O₂ molecules.", "Magnetism: no moments survive from a start with parallel spins.", "Band gap (r²SCAN): 2.52 eV, direct, at Γ."]}, "run_times": {"this_calculation": ["r²SCAN single point, 2 runs (28 atoms): 12 s (108 k-points) and 14 s (45 k-points, spin-polarised) on 16 vCPUs (AMD EPYC).", "r²SCAN relaxation (28 atoms, 45 k-points, 6 steps): 14 s on 16 vCPUs (AMD EPYC).", "r²SCAN single point with band energies (28 atoms, 45 k-points, bands at 52 k-points): 19 s on 16 vCPUs (AMD EPYC).", "r²SCAN single point with band energies (28 atoms, 45 k-points, bands at 4 k-points): 22 s on 4 vCPUs (AMD EPYC).", "Together these used 17 vCPU-minutes."]}}